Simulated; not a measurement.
{"formula": "RbCuMoBr6", "space_group": "C2", "property": "effective masses", "method": {"name": "r²SCAN+U+rVV10 without spin–orbit coupling or phonons, as the bare bands' conductivity masses, averaged over each edge's carriers at 300 K", "program": "The DFT code and BoltzTraP2 26.3.1"}, "notes": ["A carrier's mass is the harmonic mean over directions.", "The distance to the next band is the least at one k-point, among the states within 0.1 eV of the edge.", "The moments are held in their order, which a real crystal may have lost at 300 K. Another order, even of nearly the same energy, can halve or double a heavy mass.", "Values are capped at 50 mₑ. A heavier mass is only rough, and the interpolation's noise can make it far too light.", "These masses can depend strongly on the U, and with the same U two codes differed by a quarter in one of our tests. Real carriers in such a crystal may hop as small polarons, which are left out.", "The remaining notes are on the crystal's structure and ground state.", "r²SCAN binds monovalent Cu in halides too weakly against divalent Cu and the metal, by 0.3 to 0.5 eV for each Cu atom in our tests against measurement. So it makes the real CuCl, CuBr and CuI unstable, and halides with less Cu too stable.", "r²SCAN+U+rVV10 can choose the wrong magnetic order, or give one to a crystal that really has none."], "caution": "Some of these results are doubtful; see the notes after them.", "values": {"electron_mass_mₑ": 13, "electron_masses_by_direction_mₑ": {"along b": 4.4, "at 17° from [101]": "over 50", "at 23° from [10−1]": "over 50"}, "electron_density_of_states_mass_mₑ": 15, "effective_density_of_conduction_states_at_300_K_per_cm3": 1.4e+21, "distance_to_the_next_conduction_band_of_its_spin_eV": 2.35, "hole_mass_mₑ": 19, "hole_masses_by_direction_mₑ": {"along a": 7.3, "along b": 50, "normal to the ab plane": "over 50"}, "hole_density_of_states_mass_mₑ": 12, "effective_density_of_valence_states_at_300_K_per_cm3": 9.9e+20, "distance_to_the_next_valence_band_of_its_spin_eV": 0.12}, "structure": {"cell": {"a": 6.898, "b": 11.205, "c": 7.63, "beta": 93.26}, "sites": [["Rb", "2a", 0, 0, 0], ["Cu", "2b", 0, 0.6882, 0.5], ["Mo", "2b", 0, 0.3505, 0.5], ["Br", "4c", 0.1341, 0.5299, 0.6949], ["Br", "4c", 0.1724, 0.2035, 0.719], ["Br", "4c", 0.1826, 0.8412, 0.6732]], "relaxed_in": "r²SCAN+U+rVV10 (U = 2.7 eV on Mo)", "starting_structure": "a calculated one from the Alexandria database"}, "ground_state": {"method": "r²SCAN+U+rVV10", "program": "dft", "energy_above_hull_meV_per_atom": 58, "magnetic_order": "antiferromagnetic", "kind_of_order_is_decided_in_this_method": false}, "notes_on_the_results": {"notes": ["Electrons: 4.42 mₑ along b, 95 at 17° from [101] and 1400 at 23° from [10−1], with a harmonic mean of 12.6. Their density-of-states mass, with all bands and valleys, is 14.9 mₑ. At the edge's own wavevector, the next band of its spin lies 2.52 eV higher. Among the states within 0.1 eV of the edge, that vertical distance falls to about 2.35 eV.", "Holes: 7.35 mₑ along a, 49.5 along b and 320 normal to the ab plane, with a harmonic mean of 18.8. Their density-of-states mass, with all bands and valleys, is 11.6 mₑ. At the edge's own wavevector, the next band of its spin lies 0.22 eV lower. Among the states within 0.1 eV of the edge, that vertical distance falls to about 0.12 eV.", "The gap of these bands, 0.72 eV, is well under HSE06's, 1.49, but HSE06 can overstate the gaps of such compounds, so either may be the nearer.", "The magnetic cell is twice as large as the crystal's primitive cell. That folds the bands, so the next band can be the same one, brought from another wavevector.", "The remaining notes are on the crystal's structure and ground state.", "The crystal's relaxation began in space group P312 with 9 atoms in the primitive cell, and didn't keep that symmetry.", "The magnetic order is undecided, since the states that were compared may fill their orbitals differently.", "The gap in r²SCAN+U+rVV10 may be too narrow, but a U on Mo or W can also open a gap in a crystal that is really a metal."], "on_the_method": {"known_error": "We have no test on magnets or on bands as narrow as its electrons' and holes', whose masses depend strongly on the functional and the U, and whose real carriers often hop as small polarons."}}, "run_times": {"this_property": ["r²SCAN+U+rVV10 single point with band energies, 5 runs (18 atoms, 75 k-points, spin-polarised): from 36 s (bands at 1 k-point) to 6.2 min (bands at 320 k-points) on 16 vCPUs, summing to 14 min.", "BoltzTraP2, band interpolation and Boltzmann transport (18 atoms, 14 bands, 199 irreducible k-points): 4 s on 4 vCPUs (AMD EPYC).", "Together these used 3.7 vCPU-hours."]}}